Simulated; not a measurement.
{"formula": "Rb2TeI2Br4", "space_group": "I4/mmm", "property": "refractive index and optical absorption", "method": {"name": "r²SCAN+rVV10 by independent particles, moved to HSE06's gap, without excitons, local fields, phonons or spin–orbit coupling", "program": "dft", "known_error": "In our tests on 54 crystals with direct gaps over 1.2 eV, it missed the refractive index measured below the gap by 3% on average, while Abbe numbers were about a quarter too high, and absorption near the edge was often only half the measured."}, "notes": ["The onsets share the error of HSE06's gap. In our tests on 150 semiconductors to which it gave 1 to 4 eV, HSE06 missed the measured gap by 0.3 eV on average, and was up to about 1 eV too narrow in ionic ones.", "Coordinates of k are in the reciprocal axes of the conventional cell.", "The remaining notes are on the crystal's structure and ground state.", "The gap of a halide in r²SCAN+rVV10 is typically 25 to 35% too narrow, by our tests."], "caution": "Some of these results are doubtful; see the notes after them.", "structure": {"cell": {"a": 7.723, "c": 11.23}, "sites": [["Rb", "4d", 0, 0.5, 0.25], ["Te", "2a", 0, 0, 0], ["I", "4e", 0, 0, 0.2608], ["Br", "8h", 0.2481, 0.2481, 0]], "relaxed_in": "r²SCAN+rVV10", "starting_structure": "a calculated one from the Alexandria database"}, "values": {"refractive_index_at_long_wavelengths": 2.31, "electronic_permittivity": 5.35, "refractive_index_at_589_nm": 2.69, "refractive_index_at_589_nm_by_polarisation": {"across c": 2.48, "along c": 3.06}, "birefringence_at_long_wavelengths": 0.267, "birefringence_at_589_nm": 0.581, "abbe_number": null, "onset_of_direct_absorption_at_1_per_μm_eV": 2.45, "onset_above_band_gap_eV": 0.53, "onset_of_direct_absorption_at_10_per_μm_eV": 2.56, "direct_absorption_at_589_nm_per_μm": 0, "efficiency_of_an_ideal_solar_cell_0.5_μm_thick_by_direct_absorption_percent": 10.0}, "ground_state": {"method": "r²SCAN+rVV10", "program": "dft", "energy_above_hull_meV_per_atom": 11, "magnetic_order": "none"}, "notes_on_the_results": {"notes": ["Every transition is moved up by 0.38 eV, which makes the least direct gap 2.45 eV, as in HSE06. The band gap in HSE06 is 1.92 eV, and without phonons nothing is absorbed between the two.", "The transition across r²SCAN+rVV10's least direct gap, at the zone-boundary point k = (0.5, 0, 0.5), is allowed: its Kane energy 2|p|²/m is 2.13 eV, as a mean over polarisations (0.80 across c and 4.8 along c).", "Up to 9 eV, the mean ε₂, smoothed by 0.1 eV, has peaks of 7.3 at 2.9 eV, 6.1 at 3.9 eV and 5.5 at 8.3 eV.", "The mean index rises by 0.7001 from 656 to 486 nm, for an Abbe number of 2.4, which doesn't count, since the crystal absorbs at or near those wavelengths.", "Sunlight (AM1.5G) offers 16.4 mA/cm² above the band gap of 1.92 eV, of which a film 500 nm thick on a mirror, with no reflection at its front, absorbs 6.8 by direct transitions. With only the radiative loss of a perfect absorber with that gap, a film's efficiency would be 10.0%. With so indirect a gap a real film also absorbs with a phonon's help, as silicon does, and could be far more efficient.", "Spin–orbit coupling, which is left out, narrows the least direct gap by 0.18 eV, and may move the onsets by as much."]}, "run_times": {"this_property": ["HSE06 single point with band energies (9 atoms, 3×3×3 k-mesh, bands at 4 k-points): 19 s on 16 vCPUs (Intel Xeon).", "r²SCAN+rVV10 single point with independent-particle optics (9 atoms, 75 k-points, 105 bands, k·p interpolation between the k-points): 67 s on 4 vCPUs (Intel Xeon).", "r²SCAN+rVV10 single point with independent-particle optics (9 atoms, 75 k-points, 1 k-point for the optics, 20 empty bands): 28 s on 4 vCPUs (Intel Xeon).", "Together these used 11 vCPU-minutes."]}}